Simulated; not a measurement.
{"series": "Clean interfaces of TaC(001), by the oxide", "what_changes": "the oxide", "about": "These values are gathered from the members' own records, and the series may have further members that aren't given here. A pair of members is compared in the methods that have both. The methods disagree on it if two put it in opposite orders, each by more than any stated margin, and it's otherwise too close to tell if one is within that margin. Signs are counted likewise. A percentage is null where the mean size is within the margin. Agreement between methods doesn't show that they're right.", "quantities": [{"quantity": "the barrier for electrons, in eV", "methods_and_checks": ["Plane-wave PAW DFT, with waves that fade out about a cutoff of 510 eV and end at 561, a shifted 2×2×1 k-mesh and 0.2 eV of Gaussian smearing, extrapolated to none. The meta-GGA r²SCAN relaxed all the atoms. The screened hybrid HSE06, the meta-GGA LAK and the GGA PBEsol are single points on its structures. Each functional's last run had a search for lower electronic states, and a free spin unless a note says otherwise. A hybrid gives the oxide the widest gap of these, and is the least suited to the metal. The oxide's band edges are its bulk's in the same functional, lined up by the potential at its inner atoms. Against 10 measured barriers for electrons, in stacks with stoichiometric interfaces, HSE06 was 1.34 eV off on average (42% of their size), mostly too low. That failed our check, as it did no better between like cases than predicting no change. Against 8 measured barriers for electrons, in stacks with oxidised interfaces, HSE06 was 0.80 eV off on average (25% of their size), mostly too low. That failed our check, as it did no better between like cases than predicting no change. A defect's shift of the barrier had the measured sign in 9 of 9 cases in HSE06, as a median over sites, though 7 of those medians were under 0.1 eV. No formation energy or size of a shift was checked."], "members": [{"member": "monoclinic HfO₂(001) between TaC(001) electrodes, interface 1", "note": "The electrode has drawn O outwards, so that the oxide's outer layers are rebuilt and have O vacancies of their own. "}, {"member": "monoclinic HfO₂(001) between TaC(001) electrodes, interface 2", "note": "The electrode has drawn O outwards, so that the oxide's outer layers are rebuilt and have O vacancies of their own. "}]}, {"quantity": "the barrier for holes, in eV", "methods_and_checks": ["Plane-wave PAW DFT, with waves that fade out about a cutoff of 510 eV and end at 561, a shifted 2×2×1 k-mesh and 0.2 eV of Gaussian smearing, extrapolated to none. The meta-GGA r²SCAN relaxed all the atoms. The screened hybrid HSE06, the meta-GGA LAK and the GGA PBEsol are single points on its structures. Each functional's last run had a search for lower electronic states, and a free spin unless a note says otherwise. A hybrid gives the oxide the widest gap of these, and is the least suited to the metal. The oxide's band edges are its bulk's in the same functional, lined up by the potential at its inner atoms. Against 10 measured barriers for electrons, in stacks with stoichiometric interfaces, HSE06 was 1.34 eV off on average (42% of their size), mostly too low. That failed our check, as it did no better between like cases than predicting no change. Against 8 measured barriers for electrons, in stacks with oxidised interfaces, HSE06 was 0.80 eV off on average (25% of their size), mostly too low. That failed our check, as it did no better between like cases than predicting no change. A defect's shift of the barrier had the measured sign in 9 of 9 cases in HSE06, as a median over sites, though 7 of those medians were under 0.1 eV. No formation energy or size of a shift was checked."], "members": [{"member": "monoclinic HfO₂(001) between TaC(001) electrodes, interface 1", "note": "The electrode has drawn O outwards, so that the oxide's outer layers are rebuilt and have O vacancies of their own. "}, {"member": "monoclinic HfO₂(001) between TaC(001) electrodes, interface 2", "note": "The electrode has drawn O outwards, so that the oxide's outer layers are rebuilt and have O vacancies of their own. ", "HSE06": 4.69, "LAK": 4.06, "r²SCAN": 3.9, "PBEsol": 3.45}]}]}